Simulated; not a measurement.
{"material": "amorphous SiO₂/largely crystalline HfO₂ with an oxide layer of 75% Ge and 25% Gd", "family": "dipole layers between amorphous silica and largely crystalline hafnia", "design": {"dopant": "Gd", "codopant": "Ge", "share": 75}, "added_cations_1e14_per_cm2": {"Gd": 1.81, "Ge": 5.44}, "method": "Learned potentials made this structure. NEP89 quenched the two films, and PET-MAD relaxed them, and then, with every mass set to 25 u, melted the middle of the stack at 5000 K, held it at 3200 K for 4.5 ps, cooled it to 1400 K in 9 ps and then to 100 K, and relaxed it. r²SCAN in VASP at 420 eV (PAW, Γ point, dipole correction) then relaxed it for up to 12 steps, towards 0.12 eV/Å. Atoms tagged 0 stayed where the potentials put them, and those tagged 2 moved as one body. A threshold shift is the vacuum step of a blank, which is the same stack with a layer of HfO₂, less this stack's. The learned potential is poor for open 4f shells, so it melted Y in place of Gd, and only the DFT relaxation tells the two apart. There Gd is trivalent, with its 4f electrons held in the core, so their levels are left out of the gap. Our DFT code has no PAW file of Eu, Gd or Yb with 4f in the core, so VASP calculated these cells. The undoped ones are our DFT code's.", "check_against_measurements": "This method missed its check: for six elements, differences between mean shifts were 0.32 V off, where 0.25 was allowed and predicting no change gives 0.44. That supports a large change's direction, and not its size. The other quantities are unchecked. Measured with Gd alone, in other stacks: about −0.35 V from a cap of unknown dose, though +0.11 V without the gate's silicon overlayer (Caraveo-Frescas et al., Applied Physics Letters, 2012). No measured shift was compared for Ge.", "limits": "There is no silicon channel, gate metal or fixed charge, and the layer was put at the interface by hand. The potentials have no explicit long-range electrostatics. PET-MAD's energies favour large dipoles more than r²SCAN's do, so it probably exaggerates differences between layers. The slab's free faces can set its gap. The melt's height is fixed by an assumed volume for each oxide, which the added thickness mostly repeats.", "note": "This is one small glass. Its step scatters from glass to glass by 0.6 to 1.2 V, depending on the layer, so only the mean of many is a prediction. A state's shares are of its weight inside VASP's PAW spheres, and another division would give other shares.", "zero_of_the_shifts": "The blank only adds HfO₂ to HfO₂, which should shift nothing, yet its vacuum step lies 0.26 ± 0.05 V from that of the stack with no layer, for an unknown cause. So the zero of these shifts is unsure by about that much, and those from the blank were mostly more negative than the measured ones. This layer's mean shift is negative from the blank and positive from the stack with no layer, so the calculation doesn't show which way it moves a threshold.", "threshold_shift_of_all_cells_V": {"mean": -0.176, "standard_error": 0.08, "cells": 125, "mean_from_the_stack_with_no_layer": 0.092}, "r2SCAN": {"vacuum_step_hafnia_less_silica_eV": -2.09, "slab_gap_eV": 3.48, "highest_filled_state_shares": {"O": 0.95, "Si": 0.01, "Hf": 0.0, "Ge": 0.0, "Gd": 0.04}, "lowest_empty_state_shares": {"O": 0.33, "Si": 0.0, "Hf": 0.42, "Ge": 0.24, "Gd": 0.01}, "threshold_shift_V": 1.064, "largest_force_left_eV_per_angstrom": 0.076, "dopants": {"Gd": {"effective_coordination_number": 5.71, "oxygen_bond_angstrom": 2.318, "share_of_its_oxygens_on_Si": 0.5, "share_of_its_oxygens_on_Hf": 0.64}, "Ge": {"effective_coordination_number": 4.18, "oxygen_bond_angstrom": 1.791, "share_of_its_oxygens_on_Si": 0.4, "share_of_its_oxygens_on_Hf": 0.6}}, "Si_O_Si_bridges": 40, "oxygens_on_one_Si": 16, "O_O_bonds": 0}, "structure_from_the_learned_potentials": {"cell_angstrom": [10.5, 10.5, 29.0], "elements": "O Si O Si O O O O O O Si O Si O O O O Si O Si O O O Si O O Si O O O O Si Si Si O O Si O Si O O O O O O O Si Si Si O Si O Si Si O Si O O O O Si O Si Si O O O O O O Si O O Hf O O O O O O O Hf O O Hf O O Hf Hf Hf Hf O O O O O Hf O O O O O Hf O Hf Hf Hf O Hf O Hf Hf O O O Hf O Hf Hf O O O O Hf O O O O O O Hf O O Hf O O Hf O O Hf Hf O O O O Ge O O O Ge Ge O O Ge O O O Ge Gd O O Ge O O O O Gd", "tags": "10001100010110110101101110011001111100011100111000100111100001000000010011211212221112221112221121211221212112211211211221221222211222112112221111111111111111111111111", "positions_angstrom": [[2.183, 5.22, 10.942], [8.499, 0.38, 6.405], [6.005, 5.307, 7.997], [9.253, 5.872, 6.94], [5.548, 1.989, 11.882], [6.831, 3.434, 9.925], [2.183, 1.842, 8.186], [8.112, 10.235, 7.848], [0.698, 2.908, 6.265], [0.524, 0.871, 13.716], [9.8, 2.844, 7.112], [8.199, 2.431, 11.743], [0.988, 1.753, 9.332], [5.594, 0.103, 7.379], [8.154, 7.884, 12.598], [9.88, 4.58, 11.568], [1.512, 9.627, 7.854], [4.672, 1.637, 13.229], [10.091, 1.973, 8.449], [8.0, 7.71, 9.282], [4.359, 4.13, 9.737], [7.318, 10.379, 5.393], [6.712, 0.827, 9.868], [3.815, 5.063, 10.956], [9.001, 8.618, 10.185], [7.854, 5.862, 6.108], [1.434, 7.113, 6.091], [1.757, 2.719, 15.152], [3.059, 1.377, 13.1], [1.994, 0.681, 5.825], [9.397, 4.352, 7.479], [9.352, 8.632, 11.771], [0.714, 3.685, 14.381], [0.99, 4.216, 11.402], [7.439, 4.723, 12.812], [5.507, 8.695, 11.343], [5.011, 2.874, 6.19], [5.503, 6.865, 5.89], [4.252, 7.87, 5.898], [5.242, 0.177, 13.743], [0.352, 8.228, 12.055], [1.08, 3.021, 10.359], [9.069, 6.907, 8.203], [4.816, 9.271, 5.182], [7.273, 6.648, 10.347], [3.014, 8.61, 9.777], [6.824, 2.115, 10.883], [2.5, 8.381, 8.246], [2.096, 2.129, 6.581], [8.59, 2.023, 6.383], [4.035, 8.059, 10.933], [5.71, 4.23, 5.609], [5.738, 3.947, 8.873], [8.716, 3.834, 12.422], [6.712, 8.698, 8.893], [9.508, 0.226, 13.841], [7.025, 3.854, 15.307], [1.685, 7.072, 7.71], [0.053, 6.23, 5.972], [9.991, 10.393, 6.099], [1.025, 9.971, 6.324], [4.375, 6.54, 10.575], [6.66, 10.376, 8.56], [6.28, 5.552, 6.396], [3.852, 8.416, 7.364], [5.303, 1.534, 5.308], [3.381, 3.003, 6.156], [5.571, 2.79, 7.735], [1.128, 8.597, 5.496], [9.533, 3.4, 13.965], [5.718, 0.02, 5.756], [2.946, 6.941, 5.405], [0.927, 0.776, 16.476], [4.382, 8.951, 13.957], [6.447, 9.222, 21.998], [9.678, 9.556, 14.987], [0.677, 9.283, 17.89], [6.445, 3.976, 22.0], [4.842, 8.729, 15.873], [8.198, 3.65, 23.811], [8.197, 8.901, 23.811], [4.695, 5.09, 22.293], [1.269, 10.242, 20.188], [3.351, 2.116, 18.519], [9.933, 9.391, 19.542], [9.946, 9.224, 21.995], [1.204, 1.207, 23.758], [8.196, 10.339, 22.285], [9.77, 2.883, 19.82], [1.707, 0.839, 18.535], [6.528, 4.39, 19.552], [9.949, 1.249, 21.804], [4.698, 1.207, 23.757], [2.944, 3.977, 22.0], [4.438, 4.673, 12.389], [2.396, 4.377, 17.639], [4.698, 10.338, 22.286], [4.724, 8.478, 20.35], [1.194, 3.648, 23.818], [3.224, 9.845, 18.451], [8.03, 10.126, 20.152], [6.446, 6.5, 21.808], [2.946, 7.754, 23.39], [7.596, 2.637, 19.388], [2.946, 2.501, 23.385], [2.792, 3.77, 19.578], [9.947, 2.503, 23.386], [1.199, 5.009, 20.2], [4.698, 10.226, 17.112], [1.192, 8.901, 23.812], [1.196, 5.088, 22.293], [10.12, 6.249, 19.572], [3.488, 0.984, 16.023], [2.949, 1.254, 21.798], [8.694, 7.716, 19.605], [2.898, 8.192, 19.616], [4.692, 3.648, 23.814], [6.653, 8.371, 19.81], [5.73, 4.876, 13.915], [9.95, 3.973, 21.999], [8.189, 1.211, 23.755], [8.418, 4.969, 20.177], [1.202, 6.46, 23.762], [1.195, 10.34, 22.285], [8.751, 9.779, 17.576], [2.951, 6.504, 21.806], [2.945, 9.228, 22.003], [9.946, 6.499, 21.808], [8.198, 6.459, 23.764], [3.617, 6.873, 18.266], [7.621, 0.892, 18.212], [6.445, 1.25, 21.799], [4.698, 8.897, 23.811], [6.447, 7.751, 23.39], [0.889, 7.775, 20.001], [10.087, 4.06, 18.244], [9.947, 7.756, 23.387], [4.632, 4.546, 20.249], [6.324, 6.515, 18.657], [6.444, 2.502, 23.383], [8.198, 5.089, 22.291], [4.697, 6.457, 23.768], [4.845, 5.604, 15.766], [8.642, 1.953, 16.761], [3.226, 8.4, 12.289], [8.165, 2.596, 15.249], [1.374, 3.978, 12.965], [4.889, 2.882, 14.286], [1.264, 2.456, 19.84], [4.983, 6.05, 17.489], [10.202, 9.976, 16.592], [5.911, 1.386, 17.151], [9.236, 10.186, 12.35], [2.105, 0.939, 14.796], [1.096, 0.481, 10.265], [5.715, 6.946, 13.315], [8.241, 1.168, 14.233], [0.773, 4.917, 17.183], [1.572, 9.976, 12.056], [0.307, 6.486, 17.708], [5.42, 4.299, 17.876], [6.662, 7.387, 11.853], [9.864, 1.087, 18.953], [2.525, 9.7, 14.368], [6.231, 9.674, 18.39], [0.494, 4.879, 15.46], [4.296, 2.982, 16.474]]}, "structure_after_r2SCAN": {"cell_angstrom": [10.5, 10.5, 29.0], "elements": "O Si O Si O O O O O O Si O Si O O O O Si O Si O O O Si O O Si O O O O Si Si Si O O Si O Si O O O O O O O Si Si Si O Si O Si Si O Si O O O O Si O Si Si O O O O O O Si O O Hf O O O O O O O Hf O O Hf O O Hf Hf Hf Hf O O O O O Hf O O O O O Hf O Hf Hf Hf O Hf O Hf Hf O O O Hf O Hf Hf O O O O Hf O O O O O O Hf O O Hf O O Hf O O Hf Hf O O O O Ge O O O Ge Ge O O Ge O O O Ge Gd O O Ge O O O O Gd", "tags": "10001100010110110101101110011001111100011100111000100111100001000000010011211212221112221112221121211221212112211211211221221222211222112112221111111111111111111111111", "positions_angstrom": [[2.203, 5.256, 10.88], [8.499, 0.38, 6.405], [6.005, 5.307, 7.997], [9.253, 5.872, 6.94], [5.583, 1.969, 11.807], [6.854, 3.452, 9.906], [2.183, 1.842, 8.186], [8.112, 10.235, 7.848], [0.698, 2.908, 6.265], [0.583, 0.84, 13.625], [9.8, 2.844, 7.112], [8.254, 2.413, 11.673], [0.989, 1.743, 9.311], [5.594, 0.103, 7.379], [8.172, 7.915, 12.545], [9.93, 4.593, 11.5], [1.512, 9.627, 7.854], [4.71, 1.569, 13.129], [10.091, 1.973, 8.449], [7.984, 7.707, 9.233], [4.346, 4.09, 9.703], [7.318, 10.379, 5.393], [6.739, 0.823, 9.851], [3.828, 5.057, 10.897], [8.978, 8.629, 10.112], [7.854, 5.862, 6.108], [1.434, 7.113, 6.091], [1.83, 2.639, 15.058], [3.102, 1.316, 13.0], [1.994, 0.681, 5.825], [9.397, 4.352, 7.479], [9.391, 8.564, 11.669], [0.794, 3.591, 14.256], [1.031, 4.222, 11.317], [7.498, 4.716, 12.714], [5.498, 8.68, 11.345], [5.011, 2.874, 6.19], [5.503, 6.865, 5.89], [4.252, 7.87, 5.898], [5.27, 0.104, 13.64], [0.366, 8.055, 11.903], [1.12, 3.039, 10.278], [9.069, 6.907, 8.203], [4.816, 9.271, 5.182], [7.29, 6.63, 10.304], [3.008, 8.612, 9.782], [6.866, 2.116, 10.835], [2.5, 8.381, 8.246], [2.096, 2.129, 6.581], [8.59, 2.023, 6.383], [4.056, 8.0, 10.884], [5.71, 4.23, 5.609], [5.738, 3.947, 8.873], [8.773, 3.824, 12.332], [6.686, 8.695, 8.881], [9.589, 0.16, 13.706], [7.088, 3.761, 15.157], [1.685, 7.072, 7.71], [0.053, 6.23, 5.972], [9.991, 10.393, 6.099], [1.025, 9.971, 6.324], [4.423, 6.51, 10.459], [6.66, 10.376, 8.56], [6.28, 5.552, 6.396], [3.852, 8.416, 7.364], [5.303, 1.534, 5.308], [3.381, 3.003, 6.156], [5.571, 2.79, 7.735], [1.128, 8.597, 5.496], [9.598, 3.328, 13.85], [5.718, 0.02, 5.756], [2.946, 6.941, 5.405], [1.02, 0.641, 16.312], [4.437, 8.859, 13.829], [6.564, 9.086, 21.745], [9.779, 9.428, 14.783], [0.799, 9.118, 17.687], [6.562, 3.839, 21.746], [4.926, 8.621, 15.719], [8.315, 3.513, 23.557], [8.314, 8.764, 23.558], [4.812, 4.953, 22.04], [1.398, 10.097, 19.96], [3.478, 1.99, 18.374], [10.051, 9.255, 19.32], [10.063, 9.087, 21.742], [1.321, 1.07, 23.505], [8.313, 10.202, 22.032], [9.897, 2.729, 19.583], [1.836, 0.712, 18.324], [6.659, 4.229, 19.333], [10.066, 1.112, 21.551], [4.815, 1.07, 23.504], [3.06, 3.84, 21.747], [4.46, 4.672, 12.322], [2.521, 4.257, 17.48], [4.814, 10.2, 22.033], [4.84, 8.398, 20.124], [1.311, 3.51, 23.565], [3.343, 9.741, 18.261], [8.155, 9.997, 19.929], [6.563, 6.363, 21.555], [3.063, 7.616, 23.136], [7.719, 2.496, 19.177], [3.062, 2.364, 23.132], [2.897, 3.622, 19.401], [10.064, 2.366, 23.133], [1.297, 4.869, 19.979], [4.816, 10.13, 16.933], [1.309, 8.764, 23.559], [1.313, 4.951, 22.039], [10.228, 6.135, 19.36], [3.56, 0.868, 15.908], [3.066, 1.117, 21.545], [8.812, 7.596, 19.372], [2.994, 8.112, 19.427], [4.809, 3.511, 23.56], [6.765, 8.25, 19.579], [5.789, 4.816, 13.808], [10.066, 3.836, 21.746], [8.306, 1.074, 23.502], [8.522, 4.851, 19.941], [1.319, 6.323, 23.509], [1.312, 10.203, 22.032], [8.865, 9.648, 17.372], [3.068, 6.366, 21.552], [3.062, 9.091, 21.75], [10.063, 6.362, 21.555], [8.315, 6.322, 23.51], [3.701, 6.773, 18.11], [7.735, 0.758, 17.994], [6.561, 1.113, 21.546], [4.814, 8.76, 23.558], [6.564, 7.614, 23.137], [0.996, 7.642, 19.804], [10.216, 3.921, 18.031], [10.064, 7.619, 23.134], [4.757, 4.391, 20.022], [6.427, 6.459, 18.45], [6.561, 2.365, 23.13], [8.315, 4.952, 22.037], [4.813, 6.32, 23.514], [4.91, 5.528, 15.603], [8.749, 1.859, 16.592], [3.24, 8.212, 12.256], [8.24, 2.511, 15.091], [1.447, 3.876, 12.844], [4.938, 2.827, 14.158], [1.367, 2.316, 19.617], [5.077, 5.979, 17.32], [10.321, 9.808, 16.392], [6.032, 1.272, 16.969], [9.405, 10.13, 12.202], [2.176, 0.852, 14.67], [1.086, 0.468, 10.234], [5.767, 6.891, 13.25], [8.296, 1.06, 14.092], [0.9, 4.813, 17.007], [1.593, 9.84, 11.957], [0.418, 6.382, 17.52], [5.573, 4.227, 17.675], [6.696, 7.372, 11.804], [9.985, 0.944, 18.74], [2.586, 9.613, 14.238], [6.348, 9.559, 18.183], [0.599, 4.819, 15.292], [4.35, 2.913, 16.321]]}, "run_times": ["melt and quench of 2 cells with the learned potential PET-MAD, 64 runs (167 atoms): 2,115 to 6,260 s each on 4 vCPUs (AMD EPYC, Intel Xeon).", "r²SCAN relaxation in VASP, 127 runs (167 atoms): 898 to 16,058 s each on 16 vCPUs (AMD EPYC, Intel Xeon).", "HSE06 single point in VASP, 4 runs (167 atoms): 1,691 to 2,529 s each on 16 vCPUs (AMD EPYC).", "r²SCAN relaxation in VASP, with no result as it passed its time limit: 24,004 s on 16 vCPUs (AMD EPYC)."]}